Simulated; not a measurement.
{"formula": "Ag7AsS6", "space_group": "P2_13", "property": "relaxed structure and ground state", "method": {"name": "revPBE+D3", "program": "dft", "in_general": "The crystal is relaxed with density functional theory in a plane-wave PAW code, using revPBE+D3, with spin. That is revPBE, a GGA functional, with the D3(BJ) correction for dispersion forces. DFT starts from a learned potential's guess (PET-MAD or PET-OMat) where that lies near the starting structure, and from the starting structure too where the guess goes far. A few collinear magnetic orders are tried wherever a moment survives, and the relaxation keeps the starting symmetry unless such an order lowers it. All this is at 0 K, for perfectly ordered crystals, without zero-point energy, spin–orbit coupling or a Hubbard U."}, "structure": {"cell": {"a": 10.284}, "sites": [["Ag", "4a", 0.344, 0.344, 0.344], ["Ag", "12b", -0.0007, 0.2772, 0.0147], ["Ag", "12b", 0.078, 0.9049, 0.7341], ["As", "4a", 0.7557, 0.7557, 0.7557], ["S", "4a", 0.2077, 0.2077, 0.2077], ["S", "4a", 0.4788, 0.4788, 0.4788], ["S", "4a", 0.8789, 0.8789, 0.8789], ["S", "12b", 0.1181, 0.1268, 0.8576]], "relaxed_in": "revPBE+D3", "starting_structure": "a measured one from the Crystallography Open Database", "before_relaxation": {"space_group": "P2_13", "cell": {"a": 10.475}, "sites": [["Ag", "4a", 0.354, 0.354, 0.354], ["Ag", "12b", 0.009, 0.2733, 0.0185], ["Ag", "12b", 0.0746, 0.9034, 0.7349], ["As", "4a", 0.7527, 0.7527, 0.7527], ["S", "4a", 0.2202, 0.2202, 0.2202], ["S", "4a", 0.4868, 0.4868, 0.4868], ["S", "4a", 0.8736, 0.8736, 0.8736], ["S", "12b", 0.1234, 0.1279, 0.8575]]}}, "values": {"volume_Å3_per_atom": 19.42, "density_g_per_cm3": 6.24, "formation_energy_eV_per_atom": -0.056, "band_gap_eV": 0.52, "least_direct_gap_eV": 0.52, "magnetic_order": "none"}, "measured": ["Measured at an unlisted temperature: a = 10.475 Å (Pertlik, Journal of Solid State Chemistry, 1994; COD 9012202). The relaxed volume is 5.4% smaller. In the measured cell, the relaxed fractional coordinates put every atom within 0.23 Å of its measured place."], "notes_on_the_results": {"notes": ["Relaxed Ag₇AsS₆: space group P2_13, 56 atoms in the primitive cell, 19.42 Å³ per atom, 6.24 g/cm³", "Neighbours: Ag1 has 2 S at 2.40 and 2.43 Å (180° apart) and 3 Ag at 2.91 Å. Ag2 has 4 S (1 at 2.48, 2 at 2.55 and 1 at 3.01 Å) and 4 Ag (1 at 2.95, 1 at 2.98 and 2 at 3.13 Å). Ag3 has 4 S at 2.50 to 2.70 Å and 3 Ag (1 at 2.91, 1 at 2.95 and 1 at 2.98 Å) [AgS₄, with angles of 86 to 136°]. As has 4 S (3 at 2.19 and 1 at 2.20 Å) [AsS₄ tetrahedron]. S1 has 7 Ag (1 at 2.43, 3 at 2.50 and 3 at 3.01 Å). S2 has 7 Ag (1 at 2.40, 3 at 2.55 and 3 at 2.70 Å). S3 and S4 have 1 As at 2.19 to 2.20 Å and 3 Ag at 2.48 to 2.64 Å.", "Formation energy: −0.056 eV per atom, from fcc Ag (space group Fm-3m), grey As (space group R-3m) and orthorhombic S₈ (space group Fddd).", "Magnetism: no moments survive from a start with parallel spins.", "Band gap (revPBE+D3): 0.52 eV, direct, at Γ. The valence bands are as high at a point near k = (0.43, 0.43, 0.43), to within 0.01 eV. Here k is in the reciprocal axes of the conventional cell."]}, "run_times": {"this_calculation": ["The learned potential PET-MAD, first guess at the structure, which DFT may not use (56 atoms): 13 s on 4 vCPUs (AMD EPYC).", "revPBE+D3 single point, 3 runs (56 atoms): from 28 s (3×3×3 k-mesh, spin-polarised) to 52 s (54 k-points) on 16 vCPUs (AMD EPYC), summing to 1.8 min.", "revPBE+D3 relaxation (56 atoms, 3×3×3 k-mesh, 6 steps): 27 s on 16 vCPUs (AMD EPYC).", "revPBE+D3 single point with band energies, 4 runs (56 atoms, 3×3×3 k-mesh): from 50 s (bands at 22 k-points) to 87 s (bands at 38 k-points) on 16 vCPUs, summing to 4.6 min.", "s-dftd3, D3 dispersion energies at several volumes (56 atoms): 1 s on 4 vCPUs (Intel Xeon).", "Together these used 1.9 vCPU-hours."]}}